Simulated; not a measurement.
{"material": "an amorphous solid of 10.0% Ga, 25.0% Ge, 65.0% Se by atoms", "nominal_atomic_percent": {"Ga": 10.0, "Ge": 25.0, "Se": 65.0}, "how_its_cells_were_made": "A learned potential (a NEP) cooled 6 melts of about 100 atoms (starting temperature 1200 K) at 0.7 K/ps, under 0.3 GPa, and another, PET-MAD, annealed them. VASP, in r²SCAN+rVV10 without spin, then relaxed each glass's atoms and volume at 0 K. The melts were cooled under a load, which was chosen to bring six trial glasses near their measured densities. So fast a quench leaves more disorder than a real glass has, and the composition may really crystallise or unmix.", "cell": "Number 3 of 6. One cell's values scatter about the glass's.", "atoms_in_the_cell": {"Ga": 10, "Ge": 25, "Se": 65}, "structure": {"method": "A learned potential's quench, last relaxed in r²SCAN+rVV10 by our DFT code.", "cubic_cell_side_angstrom": 14.299, "positions_angstrom": {"Ga": [[11.95, 8.41, 11.41], [11.6, 4.93, 10.73], [9.62, 3.03, 6.25], [14.11, 5.14, 12.69], [0.38, 2.34, 9.44], [12.17, 1.68, 12.17], [6.14, 4.35, 1.31], [6.1, 5.93, 12.68], [8.5, 1.81, 11.48], [4.12, 12.71, 13.7]], "Ge": [[7.38, 0.97, 8.52], [2.89, 5.26, 0.42], [9.98, 0.85, 0.45], [11.21, 13.1, 7.23], [8.4, 5.33, 3.9], [0.49, 9.44, 3.64], [4.62, 0.42, 6.17], [1.9, 10.82, 1.42], [12.09, 7.15, 8.13], [10.66, 11.78, 11.64], [12.95, 2.69, 1.27], [2.49, 3.66, 6.81], [0.65, 12.42, 13.02], [2.73, 11.55, 5.94], [11.01, 0.79, 8.69], [2.8, 14.23, 11.35], [11.46, 0.65, 3.72], [9.38, 7.71, 2.06], [10.09, 9.93, 14.3], [0.47, 6.51, 5.81], [3.18, 7.12, 8.18], [5.34, 9.83, 7.73], [4.58, 12.61, 2.99], [10.68, 10.22, 8.34], [5.42, 8.17, 10.82]], "Se": [[5.48, 13.86, 8.23], [7.25, 3.41, 3.2], [4.07, 4.19, 12.9], [4.58, 6.19, 1.75], [2.27, 0.05, 13.74], [6.44, 10.11, 9.78], [5.02, 13.45, 11.63], [2.61, 2.01, 10.31], [11.68, 14.06, 13.45], [14.04, 2.72, 13.35], [5.19, 7.59, 6.99], [7.76, 4.95, 13.98], [13.87, 10.55, 1.73], [10.76, 3.05, 8.39], [1.9, 3.45, 1.68], [7.39, 7.42, 3.31], [5.83, 14.22, 4.13], [4.59, 2.78, 6.02], [1.44, 8.25, 7.05], [3.06, 4.84, 8.79], [11.45, 2.77, 4.71], [13.53, 8.32, 9.65], [1.31, 6.67, 13.7], [4.57, 10.52, 4.53], [8.89, 11.7, 13.4], [9.88, 9.43, 10.46], [6.52, 6.17, 10.32], [8.62, 5.18, 6.22], [6.91, 2.77, 9.97], [12.6, 11.63, 8.51], [1.3, 12.58, 10.64], [9.19, 11.82, 7.41], [10.55, 5.84, 2.9], [13.98, 4.61, 10.26], [12.23, 10.22, 13.06], [0.55, 2.34, 7.05], [2.17, 5.11, 4.96], [13.46, 0.67, 2.39], [2.41, 13.9, 5.93], [10.26, 6.14, 9.23], [9.65, 13.96, 2.48], [5.78, 12.14, 1.05], [13.52, 7.54, 4.05], [5.33, 8.17, 13.16], [3.27, 10.94, 8.13], [10.4, 3.25, 12.0], [3.09, 8.1, 10.31], [11.93, 6.31, 12.77], [10.99, 8.63, 6.65], [10.64, 3.05, 1.1], [2.64, 8.96, 2.7], [7.9, 0.96, 13.64], [2.28, 12.88, 2.58], [4.82, 2.61, 0.19], [2.6, 10.7, 13.48], [9.06, 7.85, 13.99], [8.25, 1.04, 6.33], [12.24, 13.17, 5.12], [13.01, 0.61, 10.12], [6.41, 11.04, 5.96], [9.09, 14.18, 10.02], [10.39, 9.86, 2.36], [14.13, 4.48, 2.24], [0.49, 10.98, 5.45], [13.05, 5.35, 6.94]]}}, "density": {"method": "The volume that VASP's r²SCAN+rVV10 gave after the learned potential's quench.", "known_error": "It was about 4% under the measured density in 32 chalcogenide glasses and films.", "g_per_cm3": 4.34}, "thermal_conductivity": {"method": "Calculated by the harmonic theory of Allen and Feldman, in r²SCAN+rVV10 without spin, by our plane-wave PAW DFT code. That relaxed the cell's atoms again at its volume, to 0.003 eV/Å, and found its force constants by perturbation theory, at 420 eV and Γ. They were interpolated to 4×4×4 wavevectors, with the long-ranged forces of the Born charges. A mode's diffusivity sums its couplings to the others by the heat flux, and we gave that sum's delta function a Gaussian's standard deviation of 0.44 meV, which is four spacings of the lower half of the modes. The modes have Bose–Einstein statistics, and the structure is frozen at every temperature. Anharmonicity, the long free paths of sound waves, any electrons' heat and a film's interfaces are left out.", "known_error": "It usually reads low, and it failed its check on changes. For about 35 chalcogenide glasses and films at room temperature, it gave a median of about 0.75 of the measured value, and 0.6 to 1.15 for eight in ten. Most bulk selenides read about 0.7, as did Ge₂Sb₂Te₅, the best-measured film, while one laboratory's films and two Te-rich glasses mostly read high. It followed the changes among bulk Ge–Ga–Se glasses, but among like tellurides it did worse than assuming none. Other temperatures are unchecked, and many such glasses soften or crystallise below 600 K.", "at_300_k_w_per_m_k": 0.162, "along_x_y_and_z_at_300_k_w_per_m_k": [0.117, 0.181, 0.187], "by_temperature_w_per_m_k": {"100 K": 0.14, "150 K": 0.152, "200 K": 0.157, "250 K": 0.16, "300 K": 0.162, "400 K": 0.163, "500 K": 0.164, "600 K": 0.165}}, "dielectric_response": {"method": "Perturbation theory in r²SCAN+rVV10 by our DFT code, on one shifted k-point, with the ions' part from the harmonic modes at Γ. One soft mode can dominate that part in a cell.", "known_error": "These weren't checked against measurements, and defect levels in a quenched cell's gap can inflate them. In 99 chalcogenide cells the electronic constant was a median 6% above that of a method in VASP, and the static one 9%.", "electronic_dielectric_constant": 6.33, "static_dielectric_constant": 9.04, "mean_born_charges_e": {"Ga": 2.33, "Ge": 2.34, "Se": -1.26}}, "run_times": ["r²SCAN+rVV10 relaxation, perturbation theory with a field and Allen–Feldman sums in our DFT code (100 atoms): 2,912 s on 16 vCPUs (AMD EPYC)."]}